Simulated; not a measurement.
{"material": "amorphous SiO₂/largely crystalline HfO₂ with an oxide layer of 50% Ge and 50% In", "family": "dipole layers between amorphous silica and largely crystalline hafnia", "design": {"dopant": "In", "codopant": "Ge", "share": 50}, "added_cations_1e14_per_cm2": {"Ge": 3.63, "In": 3.63}, "method": "Learned potentials made this structure. NEP89 quenched the two films, and PET-MAD relaxed them, and then, with every mass set to 25 u, melted the middle of the stack at 5000 K, held it at 3200 K for 4.5 ps, cooled it to 1400 K in 9 ps and then to 100 K, and relaxed it. r²SCAN at 500 eV (PAW, Γ point, dipole correction) then relaxed it for up to 12 steps, towards 0.12 eV/Å. Atoms tagged 0 stayed where the potentials put them, and those tagged 2 moved as one body. The undoped stacks' and crystalline oxides' values were calculated beforehand in the DFT code, with the same PAW files. A threshold shift is the vacuum step of a blank, which is the same stack with a layer of HfO₂, less this stack's.", "check_against_measurements": "This method missed its check: for six elements, differences between mean shifts were 0.32 V off, where 0.25 was allowed and predicting no change gives 0.44. That supports a large change's direction, and not its size. The other quantities are unchecked. No measured shift was compared for Ge. No measured shift was compared for In.", "limits": "There is no silicon channel, gate metal or fixed charge, and the layer was put at the interface by hand. The potentials have no explicit long-range electrostatics. PET-MAD's energies favour large dipoles more than r²SCAN's do, so it probably exaggerates differences between layers. The slab's free faces can set its gap. The melt's height is fixed by an assumed volume for each oxide, which the added thickness mostly repeats.", "note": "This is one small glass. Its step scatters from glass to glass by 0.6 to 1.2 V, depending on the layer, so only the mean of many is a prediction. A state's shares are as the DFT code divides it among the atoms, and another division would give other shares.", "zero_of_the_shifts": "The blank only adds HfO₂ to HfO₂, which should shift nothing, yet its vacuum step lies 0.26 ± 0.05 V from that of the stack with no layer, for an unknown cause. So the zero of these shifts is unsure by about that much, and those from the blank were mostly more negative than the measured ones. This layer's mean shift is negative from the blank and positive from the stack with no layer, so the calculation doesn't show which way it moves a threshold.", "threshold_shift_of_all_cells_V": {"mean": -0.031, "standard_error": 0.067, "cells": 126, "mean_from_the_stack_with_no_layer": 0.234}, "r2SCAN": {"vacuum_step_hafnia_less_silica_eV": -0.491, "slab_gap_eV": 2.45, "highest_filled_state_shares": {"O": 0.94, "Si": 0.0, "Hf": 0.05, "In": 0.0, "Ge": 0.0}, "lowest_empty_state_shares": {"O": 0.54, "Si": 0.04, "Hf": 0.01, "In": 0.39, "Ge": 0.03}, "threshold_shift_V": -0.516, "largest_force_left_eV_per_angstrom": 0.086, "dopants": {"Ge": {"effective_coordination_number": 3.97, "oxygen_bond_angstrom": 1.751, "share_of_its_oxygens_on_Si": 0.4, "share_of_its_oxygens_on_Hf": 0.27}, "In": {"effective_coordination_number": 3.92, "oxygen_bond_angstrom": 2.074, "share_of_its_oxygens_on_Si": 0.47, "share_of_its_oxygens_on_Hf": 0.4}}, "Si_O_Si_bridges": 39, "oxygens_on_one_Si": 18, "O_O_bonds": 0}, "structure_from_the_learned_potentials": {"cell_angstrom": [10.5, 10.5, 29.0], "elements": "O Si O Si O O O O O O Si O Si O O O O Si O Si O O O Si O O Si O O O O Si Si Si O O Si O Si O O O O O O O Si Si Si O Si O Si Si O Si O O O O Si O Si Si O O O O O O Si O O Hf O O Hf Hf Hf Hf O Hf O O Hf O Hf Hf Hf Hf O Hf O O O Hf O O Hf Hf O O O O O O O O O O O Hf Hf O O O O O Hf O Hf Hf O Hf Hf O O O Hf O O O O O O O Hf O O O O O O O In O O O Ge O Ge Ge O O O O In Ge O O In O In O O O", "tags": "0111001110100100101001000110011000001110001100011101000001111011111110112112122221121222211112211221122221221212112122212112111222211211111212111111111111111111111111", "positions_angstrom": [[3.092, 1.121, 7.612], [6.5, 1.533, 12.143], [5.43, 5.936, 9.669], [6.048, 9.397, 10.927], [2.183, 6.984, 5.821], [3.866, 6.94, 7.862], [1.448, 2.174, 9.643], [10.375, 7.627, 10.435], [2.688, 10.233, 12.068], [9.058, 6.115, 8.53], [3.086, 9.587, 10.635], [5.565, 9.463, 7.454], [1.804, 0.98, 8.578], [0.294, 5.058, 9.984], [3.583, 2.873, 5.798], [0.832, 9.074, 6.46], [6.859, 10.464, 11.867], [8.568, 6.41, 7.02], [2.115, 10.166, 9.479], [7.041, 9.083, 8.016], [3.903, 4.361, 8.095], [0.666, 3.358, 11.943], [1.005, 6.893, 8.133], [4.42, 4.039, 6.581], [9.868, 6.897, 6.131], [5.648, 8.178, 11.878], [8.734, 0.26, 16.734], [9.535, 0.22, 5.452], [8.294, 2.97, 8.081], [7.526, 2.35, 13.217], [4.626, 9.982, 10.364], [8.001, 0.454, 5.984], [0.483, 0.132, 6.186], [3.167, 1.306, 6.007], [6.786, 10.088, 5.246], [8.024, 4.979, 6.397], [2.775, 6.57, 11.497], [7.704, 6.96, 10.764], [6.719, 5.72, 10.652], [7.524, 7.674, 7.262], [7.779, 2.079, 5.806], [0.487, 0.898, 7.633], [6.963, 9.121, 9.614], [9.496, 5.172, 12.381], [7.997, 10.326, 7.514], [5.934, 3.531, 6.788], [3.774, 6.914, 6.217], [7.914, 2.972, 9.716], [0.33, 2.18, 10.791], [2.813, 8.017, 10.809], [7.532, 3.424, 6.73], [3.778, 6.381, 12.709], [3.947, 5.738, 8.968], [5.308, 9.598, 5.857], [4.627, 8.132, 5.506], [0.841, 7.464, 6.609], [4.285, 0.281, 5.44], [6.766, 2.156, 10.612], [9.188, 2.81, 15.295], [0.276, 0.835, 11.669], [3.364, 2.956, 16.562], [4.343, 5.45, 5.753], [10.421, 6.511, 9.286], [1.297, 0.195, 12.768], [7.556, 4.474, 10.078], [1.393, 6.049, 12.194], [9.315, 2.483, 10.38], [2.935, 5.593, 10.203], [3.014, 4.486, 16.247], [1.712, 0.873, 5.375], [0.4, 4.964, 11.571], [0.453, 8.688, 16.228], [3.822, 3.158, 21.747], [6.628, 8.347, 18.532], [6.703, 4.608, 15.969], [9.023, 8.404, 23.701], [3.695, 0.95, 14.491], [10.32, 3.153, 23.33], [2.408, 8.406, 22.229], [5.072, 3.154, 23.331], [6.543, 10.154, 21.939], [6.486, 1.252, 18.57], [7.505, 1.366, 16.666], [9.072, 6.653, 21.744], [9.37, 10.248, 19.644], [9.022, 1.406, 23.701], [10.319, 6.653, 23.329], [10.321, 10.153, 23.33], [7.657, 1.404, 22.226], [1.433, 8.297, 17.89], [2.574, 8.39, 20.108], [4.409, 3.448, 19.735], [5.284, 5.287, 19.298], [9.072, 10.153, 21.744], [3.774, 8.407, 23.705], [6.81, 5.152, 17.839], [5.04, 1.389, 19.931], [3.773, 4.91, 23.706], [2.407, 4.907, 22.23], [3.83, 6.702, 19.608], [2.438, 6.956, 15.256], [0.964, 4.904, 23.752], [3.773, 1.407, 23.704], [9.023, 4.905, 23.702], [1.294, 6.656, 21.941], [1.844, 1.291, 13.779], [9.073, 3.154, 21.743], [6.216, 8.403, 23.75], [10.097, 0.548, 17.573], [6.545, 3.153, 21.941], [8.032, 9.865, 17.973], [5.071, 10.153, 23.331], [1.518, 1.456, 18.354], [4.025, 9.726, 15.141], [6.215, 1.404, 23.752], [10.43, 8.478, 19.288], [1.294, 3.154, 21.942], [1.294, 10.156, 21.941], [7.658, 4.904, 22.226], [7.896, 1.271, 19.976], [2.406, 1.405, 22.23], [9.388, 6.644, 19.697], [2.393, 10.137, 18.107], [7.657, 8.404, 22.226], [3.869, 10.077, 19.622], [2.925, 4.894, 20.119], [5.174, 8.258, 19.901], [3.822, 10.155, 21.746], [5.07, 6.653, 23.33], [6.543, 6.653, 21.939], [3.823, 6.657, 21.746], [7.99, 4.871, 20.08], [10.476, 1.488, 19.827], [0.965, 8.404, 23.754], [8.695, 4.059, 17.778], [2.538, 1.224, 20.101], [9.559, 3.472, 19.665], [5.801, 7.028, 17.317], [0.068, 5.057, 19.948], [0.965, 1.403, 23.754], [3.298, 7.496, 17.807], [6.215, 4.903, 23.752], [8.89, 10.146, 15.265], [6.055, 3.171, 18.35], [9.346, 3.411, 13.386], [5.13, 1.552, 13.041], [0.317, 4.84, 15.469], [8.101, 6.769, 18.2], [5.449, 6.799, 12.953], [5.783, 7.161, 14.561], [10.061, 8.897, 14.779], [9.953, 3.778, 16.573], [6.249, 5.409, 12.204], [0.512, 9.45, 13.409], [4.686, 2.402, 15.708], [0.488, 3.185, 17.858], [4.291, 7.741, 15.848], [1.72, 5.72, 16.187], [5.414, 10.06, 18.148], [9.162, 7.629, 14.034], [9.158, 7.388, 12.06], [0.945, 6.299, 17.67], [6.779, 2.763, 15.247], [2.362, 1.742, 16.208], [3.317, 2.791, 18.189], [7.988, 8.478, 20.147]]}, "structure_after_r2SCAN": {"cell_angstrom": [10.5, 10.5, 29.0], "elements": "O Si O Si O O O O O O Si O Si O O O O Si O Si O O O Si O O Si O O O O Si Si Si O O Si O Si O O O O O O O Si Si Si O Si O Si Si O Si O O O O Si O Si Si O O O O O O Si O O Hf O O Hf Hf Hf Hf O Hf O O Hf O Hf Hf Hf Hf O Hf O O O Hf O O Hf Hf O O O O O O O O O O O Hf Hf O O O O O Hf O Hf Hf O Hf Hf O O O Hf O O O O O O O Hf O O O O O O O In O O O Ge O Ge Ge O O O O In Ge O O In O In O O O", "tags": "0111001110100100101001000110011000001110001100011101000001111011111110112112122221121222211112211221122221221212112122212112111222211211111212111111111111111111111111", "positions_angstrom": [[3.092, 1.121, 7.612], [6.23, 1.656, 11.916], [5.446, 5.944, 9.633], [5.972, 9.461, 10.853], [2.183, 6.984, 5.821], [3.866, 6.94, 7.862], [1.437, 2.206, 9.59], [10.388, 7.594, 10.437], [2.609, 10.23, 11.972], [9.058, 6.115, 8.53], [3.04, 9.56, 10.562], [5.565, 9.463, 7.454], [1.804, 0.98, 8.578], [0.358, 5.051, 9.949], [3.583, 2.873, 5.798], [0.832, 9.074, 6.46], [6.647, 10.581, 11.82], [8.568, 6.41, 7.02], [2.049, 10.129, 9.421], [7.041, 9.083, 8.016], [3.903, 4.361, 8.095], [0.694, 3.348, 11.877], [1.005, 6.893, 8.133], [4.42, 4.039, 6.581], [9.868, 6.897, 6.131], [5.568, 8.2, 11.73], [8.846, 0.787, 16.195], [9.535, 0.22, 5.452], [8.294, 2.97, 8.081], [7.196, 2.505, 12.999], [4.554, 9.988, 10.233], [8.001, 0.454, 5.984], [0.483, 0.132, 6.186], [3.167, 1.306, 6.007], [6.786, 10.088, 5.246], [8.024, 4.979, 6.397], [2.798, 6.573, 11.514], [7.7, 7.011, 10.737], [6.717, 5.779, 10.643], [7.524, 7.674, 7.262], [7.779, 2.079, 5.806], [0.487, 0.898, 7.633], [6.968, 9.179, 9.608], [9.51, 5.207, 12.287], [7.997, 10.326, 7.514], [5.934, 3.531, 6.788], [3.774, 6.914, 6.217], [7.869, 3.011, 9.676], [0.321, 2.197, 10.736], [2.792, 7.992, 10.766], [7.532, 3.424, 6.73], [3.786, 6.463, 12.756], [3.947, 5.738, 8.968], [5.308, 9.598, 5.857], [4.627, 8.132, 5.506], [0.841, 7.464, 6.609], [4.285, 0.281, 5.44], [6.659, 2.155, 10.374], [9.358, 3.095, 14.871], [0.205, 0.788, 11.481], [3.373, 3.573, 16.018], [4.343, 5.45, 5.753], [10.43, 6.497, 9.282], [1.143, 0.05, 12.6], [7.55, 4.491, 10.137], [1.436, 6.018, 12.205], [9.249, 2.566, 10.477], [2.994, 5.568, 10.243], [3.038, 5.14, 15.83], [1.712, 0.873, 5.375], [0.435, 4.968, 11.546], [0.146, 9.135, 16.061], [4.052, 3.653, 21.221], [6.852, 8.826, 18.105], [6.878, 5.19, 15.611], [9.253, 8.899, 23.176], [3.49, 1.322, 14.136], [10.55, 3.648, 22.804], [2.638, 8.9, 21.703], [5.302, 3.648, 22.806], [6.773, 10.648, 21.414], [6.663, 1.701, 18.102], [7.532, 1.793, 16.15], [9.302, 7.148, 21.218], [9.551, 10.73, 19.124], [9.252, 1.901, 23.176], [10.549, 7.148, 22.804], [10.551, 10.647, 22.805], [7.887, 1.898, 21.7], [1.578, 8.818, 17.432], [2.822, 8.897, 19.585], [4.53, 3.86, 19.22], [5.595, 5.585, 19.094], [9.302, 10.647, 21.219], [4.004, 8.901, 23.179], [7.033, 5.591, 17.554], [5.26, 1.845, 19.466], [4.003, 5.405, 23.18], [2.637, 5.402, 21.704], [4.231, 7.146, 19.097], [2.204, 7.706, 15.195], [1.194, 5.399, 23.226], [4.003, 1.902, 23.178], [9.253, 5.4, 23.177], [1.524, 7.15, 21.415], [1.525, 1.077, 13.733], [9.303, 3.649, 21.218], [6.446, 8.898, 23.224], [10.181, 1.181, 17.03], [6.775, 3.648, 21.415], [8.207, 10.359, 17.453], [5.301, 10.648, 22.805], [1.675, 1.964, 17.847], [4.066, 10.211, 14.873], [6.445, 1.898, 23.227], [10.658, 9.014, 18.884], [1.524, 3.649, 21.417], [1.524, 10.65, 21.416], [7.888, 5.398, 21.7], [8.127, 1.82, 19.453], [2.636, 1.9, 21.704], [9.735, 7.063, 19.128], [2.536, 10.644, 17.55], [7.887, 8.899, 21.701], [4.056, 10.552, 19.122], [3.143, 5.399, 19.558], [5.42, 8.813, 19.498], [4.052, 10.65, 21.22], [5.3, 7.148, 22.804], [6.773, 7.148, 21.414], [4.053, 7.151, 21.22], [8.226, 5.349, 19.524], [10.719, 1.924, 19.34], [1.195, 8.899, 23.228], [8.822, 4.375, 17.317], [2.783, 1.772, 19.556], [9.764, 3.875, 19.176], [5.788, 7.338, 17.286], [0.278, 5.428, 19.558], [1.195, 1.898, 23.228], [3.385, 7.886, 17.405], [6.445, 5.397, 23.226], [8.925, 10.608, 14.733], [6.134, 3.576, 17.74], [9.083, 3.293, 12.892], [4.75, 1.787, 12.525], [0.318, 5.409, 15.154], [8.314, 7.25, 17.716], [5.467, 6.917, 12.914], [5.785, 7.533, 14.452], [9.847, 9.09, 14.556], [10.058, 4.142, 16.085], [6.241, 5.496, 12.21], [0.325, 9.238, 13.058], [4.61, 2.987, 15.091], [0.682, 3.716, 17.38], [4.261, 8.236, 15.56], [1.643, 6.255, 15.96], [5.583, 10.505, 17.654], [8.827, 7.817, 13.99], [9.166, 7.415, 12.059], [0.887, 6.833, 17.475], [6.684, 3.322, 15.032], [2.313, 2.413, 15.631], [3.444, 3.271, 17.61], [8.192, 9.023, 19.629]]}, "run_times": ["melt and quench of 2 cells with the learned potential PET-MAD, 64 runs (166 atoms): 2,093 to 8,731 s each on 4 vCPUs (AMD EPYC, Intel Xeon).", "r²SCAN relaxation, 128 runs (166 atoms): 123 to 1,197 s each on 16 vCPUs (AMD EPYC, Intel Xeon).", "HSE06 single point, 4 runs (166 atoms): 577 to 977 s each on 16 vCPUs (AMD EPYC, Intel Xeon)."]}